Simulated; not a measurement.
{"formula": "Cs3Pb2NpSe6", "space_group": "C2/m", "property": "a calculation that gave no result", "of": {"calculation": "a Mössbauer calculation", "settings": {"element": "Np"}}, "method": {"name": "a Mössbauer calculation, for the crystal as relaxed in r²SCAN+rVV10", "program": "dft"}, "notes": ["The remaining notes are on the crystal's structure and ground state.", "A partly filled 5f shell has several states in r²SCAN, and a calculation can end in one that is up to 0.1 eV per atom above the lowest, with another gap and another ranking of the magnetic orders.", "The ground state's moments on neptunium are the spins alone, without the orbital moments that spin–orbit coupling brings. The real moments on neptunium, and their order, may be quite different, or they may vanish.", "The ground state's band edges weren't searched for again with spin–orbit coupling, so its gap with that may be too wide. The ground state's two gaps alone don't show whether spin–orbit coupling has inverted the bands.", "r²SCAN+rVV10 can give a metal moments that are too large, or that the real one lacks, and can choose the wrong order."], "caution": "The crystal's structure or ground state is in some doubt; see the notes after the results.", "structure": {"cell": {"a": 7.559, "b": 13.056, "c": 8.603, "beta": 106.78}, "sites": [["Cs", "2a", 0, 0, 0], ["Cs", "4g", 0, 0.3228, 0], ["Pb", "4h", 0, 0.1653, 0.5], ["Np", "2d", 0, 0.5, 0.5], ["Se", "4i", 0.2551, 0, 0.6942], ["Se", "8j", 0.2178, 0.3446, 0.6889]], "relaxed_in": "r²SCAN+rVV10", "starting_structure": "a calculated one from the Alexandria database"}, "ground_state": {"method": "r²SCAN+rVV10", "program": "dft", "energy_above_hull_meV_per_atom": 0, "magnetic_order": "antiferromagnetic", "kind_of_order_is_decided_in_this_method": false}, "notes_on_the_results": {"notes": ["It was stopped before it finished.", "The remaining notes are on the crystal's structure and ground state.", "The magnetic order is undecided, since the states that were compared may fill their orbitals differently.", "The ground state's Fermi level lies about 0.4 eV below a gap of about 0.8 eV, with 2 holes between them for every 24 atoms. r²SCAN puts the filled 5f levels of neptunium too high and the empty ones too low, which can close a gap."]}, "run_times": {"this_calculation": ["r²SCAN+rVV10 single point with electric field gradients, with its SCF unconverged, 3 runs (24 atoms, spin-polarised, 800 eV cutoff): from 21 min (120 k-points) to 51 min (240 k-points) on 32 vCPUs (AMD EPYC), summing to 98 min.", "r²SCAN+rVV10 single point with electric field gradients (24 atoms, 120 k-points, spin-polarised, 800 eV cutoff): 44 min on 32 vCPUs (AMD EPYC).", "r²SCAN+rVV10 single point with electric field gradients, out of memory (24 atoms, 240 k-points, spin-polarised, 800 eV cutoff): 3 s on 32 vCPUs (Intel Xeon).", "Together these used 76 vCPU-hours."]}}